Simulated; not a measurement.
{"molecule": "Zr(NH2)3", "what": "The cross section and rate for the ionisation of triamidozirconium by electrons, with its polarisability, in the gas", "formula": "H6N3Zr", "ligands": {"NH2": "amido"}, "about": "Each species is calculated as one molecule in vacuum, in its lowest form found. Molecules are chosen to fill series, and some have never been made.", "series": ["The ions of M(NH2)3, in the gas", "The ions of Zr(NH2)2X, in the gas", "The ions of ZrX3, in the gas", "The ions of ZrF₃₋ₙ(NH2)ₙ, in the gas", "The ions of ZrCl₃₋ₙ(NH2)ₙ, in the gas", "The ions of Zr(NH2)ₙ, in the gas", "The ions of Zr(NH2)₃₋ₙ(NMe2)ₙ, in the gas"], "method": {"structure": "The lowest form found of the neutral, a doublet, from starts that the learned potential OrbMol-v2 proposed. It was relaxed in ωB97X-D3(BJ), in PySCF.", "cross_section": "The binary-encounter-Bethe (BEB) model of Kim and Rudd (Phys. Rev. A 50, 3954), a formula with no fitted constant, on the binding and kinetic energies of Hartree–Fock orbitals from PySCF 2.15.1. Those are in def2-TZVP. The level with the largest share (100%) of the orbital that ωB97X-D3(BJ)'s ion lacks is moved to ωB97M-V's vertical ionisation energy, as is any that lies above that, and the others keep Hartree–Fock's energies, which are often too deep. The rates depend strongly on those levels, so they're rougher than the peak. It's the total over all the ions that a collision gives, but leaves out excitation followed by autoionisation. Orbitals of like energies are listed together. Atoms beyond Ne have that basis uncontracted, and SBKJC core potentials, after Huo and Kim (Chem. Phys. Lett. 319, 576). Ionisation from those cores is left out.", "on_G₀W₀'s_levels": "The same sum, on ωB97X-D3(BJ)'s orbitals in that basis, with their binding energies from PySCF's G₀W₀ (density-fitted, by analytic continuation), and with no level moved. Each estimates a band of the photoelectron spectrum, without spin–orbit coupling, though beyond about 20 eV a real band often breaks up into satellites. Levels that DFT puts deeper than 40 eV only keep DFT's energies, and are marked so. A level's make-up is Löwdin's, in the free atoms' orbitals. Each spin has levels of its own, which only roughly stand for the ion's multiplets.", "dipole_and_polarisability": "ωB97M-V without its VV10 term, in PySCF, with all electrons in x2c-TZVPPall and diffuse functions. The polarisability is the electronic part alone, from the dipole in small static fields."}, "checks_against_measurements": ["On 1 measured peak cross section of a transition metal's compound, BEB on Hartree–Fock's levels is off by 0.30 Å² (2.0%), but that is too few to judge. BEB on G₀W₀'s levels is off by 9.7%.", "The rates, and the cross sections away from the peak, aren't checked.", "On 23 measured first photoelectron bands of transition metals' compounds (mostly closed shells), G₀W₀ is off by a mean of 0.25 eV (2.6%) and at most 0.7 eV, which passes the limit of 5% that was set beforehand. Their deeper levels aren't checked.", "On 16 measured polarisabilities (of hydrides, halides, three metallocenes and OsO4), ωB97M-V is off by a mean of 0.31 Å³ (3.6%), which passes the limit of 6% that was set beforehand, as do its trends. It had no case like this one, so this counts as unchecked."], "vertical_ionisation_energy_eV": {"ωB97M-V": 5.79, "PBE0-D3(BJ)": 5.81, "r²SCAN-D4": 5.8, "B2GP-PLYP-D3(BJ)": 5.77, "CCSD(T)": 5.85}, "Hartree–Fock_orbitals_[binding_eV,kinetic_eV,electrons]": [[6.7, 26.6, 1, "moved to the ionisation energy"], [10.0, 36.3, 1], [10.4, 37.1, 3], [10.7, 38.1, 2], [13.6, 44.8, 4], [14.5, 40.6, 2], [16.9, 34.5, 6], [29.2, 50.3, 5], [29.6, 49.7, 1], [39.1, 42.0, 1], [40.7, 40.2, 5], [67.6, 27.6, 2], [422.1, 601.9, 6]], "BEB_cross_section_Å²": {"8 eV": 0.607, "10 eV": 1.07, "12 eV": 1.95, "15 eV": 3.46, "20 eV": 6.13, "30 eV": 9.63, "50 eV": 12.4, "70 eV": 13.0, "100 eV": 12.6, "200 eV": 10.0, "500 eV": 5.91, "1000 eV": 3.59}, "its_peak": {"eV": 72, "Å²": 13.0}, "BEB_rate_coefficient_for_Maxwellian_electrons_m³_per_s": {"kT = 2 eV": {"value": 1.5e-15, "with_the_methods'_highest_and_lowest_ionisation_energies": [1.5e-15, 1.5e-15]}, "kT = 3 eV": {"value": 6.5e-15, "with_the_methods'_highest_and_lowest_ionisation_energies": [6.4e-15, 6.6e-15]}, "kT = 5 eV": {"value": 2.7e-14, "with_the_methods'_highest_and_lowest_ionisation_energies": [2.7e-14, 2.7e-14]}, "kT = 10 eV": {"value": 1.1e-13, "with_the_methods'_highest_and_lowest_ionisation_energies": [1.1e-13, 1.1e-13]}}, "on_G₀W₀'s_levels": {"G₀W₀_levels_[binding_eV,kinetic_eV,electrons,make-up]": [[5.7, 25.8, 1, "65% Zr 4d, 33% Zr 5s"], [9.2, 38.6, 2, "98% N 2p"], [9.7, 38.2, 4, "82% N 2p"], [12.3, 46.1, 4, "70% N 2p"], [13.1, 41.4, 2, "70% N 2p"], [15.9, 35.4, 6, "64% N 2p, 32% H 1s"], [25.4, 50.9, 6, "60% N 2s, 29% H 1s"], [35.1, 41.5, 1, "99% Zr 4p"], [36.0, 40.2, 5, "95% Zr 4p"], [59.6, 27.8, 2, "96% Zr 4s", "DFT's"], [391.0, 601.4, 6, "100% N 1s", "DFT's"]], "BEB_cross_section_Å²": {"8 eV": 0.659, "10 eV": 1.33, "12 eV": 2.51, "15 eV": 4.47, "20 eV": 7.56, "30 eV": 11.4, "50 eV": 14.4, "70 eV": 14.9, "100 eV": 14.3, "200 eV": 11.3, "500 eV": 6.59, "1000 eV": 3.99}, "its_peak": {"eV": 70, "Å²": 14.9}, "BEB_rate_coefficient_for_Maxwellian_electrons_m³_per_s": {"kT = 2 eV": 1.8e-15, "kT = 3 eV": 8.1e-15, "kT = 5 eV": 3.4e-14, "kT = 10 eV": 1.3e-13}, "agreement": "Its first level, at 5.71 eV, is 1% below ωB97M-V's vertical ionisation energy. Its peak is 14% above that on Hartree–Fock's levels, and its rate at kT = 3 eV is 24% above theirs."}, "in_ωB97M-V": {"dipole_moment_D": 0.0, "mean_polarisability_Å³": 12.7}, "atoms_in_ωB97X-D3(BJ)_Å": "Zr 0.000 0.000 0.000; N -0.883 -1.315 1.297; H -1.638 -1.105 1.938; H -0.645 -2.292 1.413; N 1.524 -0.629 -1.213; H 2.029 -0.062 -1.883; H 1.908 -1.565 -1.254; N -0.641 1.942 -0.084; H -0.275 2.667 -0.690; H -1.381 2.353 0.471", "run_times": ["ωB97X-D3(BJ) relaxations of a neutral species, with its vibrations, and its single points in four functionals and with spin–orbit coupling, and its ions at that structure, its Hartree–Fock orbitals and its dipole in small fields, in PySCF (10 atoms): 826 s on 4 vCPUs (AMD EPYC).", "ωB97X-D3(BJ) single points of a neutral and its cation, with the neutral's Hartree–Fock orbitals and G0W0 levels, in PySCF (10 atoms): 52 s on 4 vCPUs (Intel Xeon)."]}